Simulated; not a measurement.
{"formula": "WMo2O8", "space_group": "C2/m", "property": "refractive index and optical absorption", "method": {"name": "r²SCAN+U+rVV10 by independent particles, moved to HSE06's gap, without excitons, local fields, phonons or spin–orbit coupling", "program": "dft", "known_error": "We have no test on magnets, and in our tests on 54 other crystals with direct gaps over 1.2 eV, it missed the refractive index measured below the gap by 3% on average."}, "notes": ["In a magnet one shift for all transitions is crude, and those within an ion's own shell, which colour many such crystals, are missing. If p, d or f levels of W form a band edge, spin–orbit coupling mixes them, which can brighten a weak or forbidden transition, though not one that parity forbids, and can shrink the spread between polarisations.", "Spin–orbit coupling, which is left out, may change the gap and this spectrum.", "The onsets share the error of HSE06's gap. In our one test on a magnet of a 4d or 5d metal HSE06's gap was about 2 eV wider than the measured one, and in 44 magnetic insulators of 3d metals it missed by 0.7 eV on average.", "The remaining notes are on the crystal's structure and ground state.", "The magnetic orders were compared without spin–orbit coupling, which is strong on W, and can change which is lowest.", "r²SCAN+U+rVV10 can choose the wrong magnetic order, or give one to a crystal that really has none.", "A U can give moments to a compound with one d electron that really has none, as it does the metal SrVO₃, and VO₂, whose ions really pair."], "caution": "Some of these results are doubtful; see the notes after them.", "values": {"refractive_index_at_long_wavelengths": 3.39, "electronic_permittivity": 11.5, "refractive_index_at_589_nm": 1.41, "refractive_index_at_589_nm_by_polarisation": {"along b": 0.68, "along a": 1.32, "perpendicular to the ab plane": 1.97}, "birefringence_at_long_wavelengths": 0.895, "birefringence_at_589_nm": 1.291, "abbe_number": null, "onset_of_direct_absorption_at_1_per_μm_eV": 0.6, "onset_above_band_gap_eV": 0.13, "onset_of_direct_absorption_at_10_per_μm_eV": 0.83, "direct_absorption_at_589_nm_per_μm": 14, "efficiency_of_an_ideal_solar_cell_0.5_μm_thick_by_direct_absorption_percent": 12.5}, "structure": {"cell": {"a": 9.249, "b": 5.901, "c": 5.608, "beta": 95.23}, "sites": [["W", "2a", 0, 0, 0], ["Mo", "4i", 0.3573, 0, 0.3113], ["O", "4i", 0.1616, 0, 0.2573], ["O", "4i", 0.3884, 0, 0.6218], ["O", "8j", 0.1011, 0.2365, 0.8312]], "relaxed_in": "r²SCAN+U+rVV10 (U = 3 eV on W and 2.7 eV on Mo)", "starting_structure": "a calculated one from the Open Quantum Materials Database"}, "ground_state": {"method": "r²SCAN+U+rVV10", "program": "dft", "energy_above_hull_meV_per_atom": 144, "magnetic_order": "antiferromagnetic"}, "notes_on_the_results": {"notes": ["Every transition is moved down by 0.37 eV, which makes the least direct gap 0.55 eV, as in HSE06. The band gap in HSE06 is 0.48 eV, and without phonons nothing is absorbed between the two.", "The transition across r²SCAN+U+rVV10's least direct gap is weak: its Kane energy 2|p|²/m is 0.26 eV, as a mean over polarisations. The first transition at that point whose mean Kane energy is 1 eV or more lies 0.35 eV higher.", "Some polarisation reaches 1 per μm at 0.56 eV, and at 0.74 eV all of them do, a spread of 0.19 eV.", "Up to 8 eV, the mean ε₂, smoothed, has peaks of 12 at 1.1 eV, 7.2 at 4.3 eV and 4.5 at 6.9 eV.", "Light of 589 nm lies above the direct gap, so the index there is the real part of a complex one, which we haven't tested and which can change fast with the wavelength. The mean index rises by 0.7041 from 656 to 486 nm, for an Abbe number of 0.6, which doesn't count, since the crystal absorbs at or near those wavelengths.", "Sunlight (AM1.5G) offers 66.8 mA/cm² above the band gap of 0.48 eV, of which a film 500 nm thick on a mirror, with no reflection at its front, absorbs 61.1. With only the radiative loss of a perfect absorber with that gap, a film's efficiency would be 12.5%.", "Where absorption is strong near so narrow a direct gap, a small error in that gap changes the index greatly, even at long wavelengths. So the index, the permittivity and any birefringence may be far off.", "HSE06 can hold up moments and open a false gap in a compound of a 4d or 5d metal that is really a metal, as many ruthenates and molybdates are.", "The remaining notes are on the crystal's structure and ground state.", "The crystal's relaxation began in space group P-3m1 with 11 atoms in the primitive cell, and didn't keep that symmetry.", "Two compounds that might be among its lowest competing phases, Mo₄O₁₁ (from the Materials Project, space group Pna2_1, with 60 atoms in its primitive cell) and W₂₅O₇₃ (from the Materials Project, space group P2/c, with 196 atoms in its primitive cell), went uncalculated, so the energy above the hull may be too low.", "Against the structure on which the magnetic orders were first compared, the lowest one's relaxation strains the crystal by up to 4.3% and shifts atoms by up to 0.08 Å.", "The gap in r²SCAN+U+rVV10 may be too narrow, but a U on Mo or W can also open a gap in a crystal that is really a metal."]}, "run_times": {"this_property": ["HSE06 single point with band energies, 2 runs (22 atoms, 30 k-points, bands at 5 k-points, spin-polarised): 4.5 to 7.7 min each on 16 vCPUs.", "PBEsol+U single point, 2 runs (22 atoms, 12 k-points, spin-polarised): 6 to 12 s each on 4 vCPUs (AMD EPYC).", "PBEsol+U search for the lowest filling of the orbitals (22 atoms, 12 k-points, spin-polarised, light settings): 38 s on 4 vCPUs (AMD EPYC).", "r²SCAN+U+rVV10 single point with independent-particle optics, 2 runs (22 atoms, 500 k-points, spin-polarised): 87 s (1 k-point for the optics, 59 empty bands) and 77 min (96 empty bands) on 16 vCPUs.", "Together these used 24 vCPU-hours."]}}